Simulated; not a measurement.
{"formula": "Sr3Co2O5Cl2", "space_group": "Imm2", "property": "surface energy and band edges", "of": {"face": "(1 4 1)", "terminations": ["OCl (out of O2Cl), with Sr at 0.55 Å, Co at 1.31 Å and O at 1.79 Å beneath it as cut", "OCl, with Sr at 0.52 Å, Co at 1.30 Å, O (out of O2Cl) at 1.67 Å and SrO at 2.03 Å beneath it as cut"]}, "method": {"name": "r²SCAN+U (U = 2.3 eV on Co) on a slab", "program": "dft"}, "notes": ["The cut isn't flat, but goes round some atoms.", "The slab's two sides differ, so its energy and stress are their means, and any pair of numbers is in the order of the terminations.", "With a U, the d or f electrons at a face may have several states, and no other was sought.", "The slab is bare and stoichiometric. A learned potential (PET-OMat) chose its cut.", "The remaining notes are on the crystal's structure and ground state.", "In our tests on oxides, the gap in r²SCAN with a U missed measured ones by 0.5 eV on average, and was about as often too wide as too narrow.", "r²SCAN+U can choose the wrong magnetic order, or give one to a crystal that really has none.", "With a U, an order of the d orbitals can distort a crystal far more than it really does."], "caution": "Some of these results are doubtful; see the notes after them.", "values": {"mean_surface_energy_J_per_m2": null, "ionisation_energy_eV": null, "electron_affinity_eV": null}, "structure": {"cell": {"a": 4.075, "b": 23.987, "c": 3.76}, "sites": [["Sr", "2a", 0, 0, 0], ["Sr", "4d", 0, 0.1552, 0.0044], ["Co", "4d", 0, 0.4218, 0.0071], ["O", "2b", 0, 0.5, 0.973], ["O", "4d", 0, 0.0847, 0.5039], ["O", "4d", 0, 0.4076, 0.4985], ["Cl", "4d", 0, 0.2961, 0.0031]], "relaxed_in": "r²SCAN+U (U = 2.3 eV on Co)", "starting_structure": "a measured one from the Crystallography Open Database", "slab": {"atoms": 96, "thickness_A": 20.1, "surface_cell": {"a": 5.54, "b": 13.41, "gamma": 100.0}}}, "ground_state": {"method": "r²SCAN+U", "program": "dft", "energy_above_hull_meV_per_atom": 16, "magnetic_order": "antiferromagnetic"}, "notes_on_the_results": {"notes": ["Those differ slightly, which adds to the error of any difference between the runs, and can by itself fail a check.", "As cut, the slab has an electric field inside, from a polar cut or from charge that passes between its sides, and it wasn't relaxed. Another termination of this face needn't have one. Such a field tilts a slab's levels, and makes its energy depend on its thickness. So its figures are unreliable, and none is given as a value.", "The cut breaks 13.7 Sr–O (2.53 to 3.01 Å), 10.9 Sr–Cl (3.01 to 3.38 Å) and 5.5 Co–O (1.94 to 2.04 Å) bonds per nm², for the two new faces together.", "The remaining notes are on the crystal's structure and ground state.", "The crystal's relaxation began in space group I4/mmm with 12 atoms in the primitive cell, and didn't keep that symmetry."], "on_the_method": {"known_error": "None applies, since it gives no value."}}, "run_times": {"this_property": ["The learned potential PET-OMat, first guess at the structure, which DFT may not use (24 atoms): 9 s on 4 vCPUs (AMD EPYC).", "The learned potential PET-OMat, screening and relaxations of candidate slabs, 5 runs: from 86 s (at most 96 atoms, 1 face) to 6.8 min (at most 96 atoms, 11 faces) on 16 vCPUs (AMD EPYC), summing to 17 min.", "r²SCAN+U single point, with its SCF unconverged, 4 runs (spin-polarised, cell with vacuum): from 33 min to 55 min (both of those: 120 atoms, 6 k-points) on 32 vCPUs (Intel Xeon), summing to 2.7 h.", "r²SCAN+U single point, with its SCF unconverged, 2 runs (96 atoms, 8 k-points, spin-polarised, cell with vacuum): 2.5 to 6.2 h each on 16 vCPUs (Intel Xeon).", "r²SCAN+U single point, out of memory, 3 runs (spin-polarised, cell with vacuum): from 5 s (120 atoms, 6 k-points) to 8 s (96 atoms, 8 k-points) on 32 vCPUs, summing to 19 s.", "r²SCAN+U single point, 2 runs (spin-polarised, cell with vacuum): 27 min (96 atoms, 8 k-points) and 2.3 h (120 atoms, 6 k-points) on 32 vCPUs (Intel Xeon).", "r²SCAN+U single point, 12 runs (spin-polarised): from 11 s (24 atoms, 40 k-points) to 28 min (120 atoms, 6 k-points, cell with vacuum) on 16 vCPUs, summing to 75 min.", "r²SCAN+U single point (120 atoms, 35 k-points, spin-polarised, cell with vacuum): 86 min on 32 vCPUs (Intel Xeon).", "r²SCAN+U relaxation in a fixed cell, 7 runs (spin-polarised): from 55 s (24 atoms, 42 k-points, 6 steps) to 26 min (120 atoms, 6 k-points, cell with vacuum, 13 steps) on 16 vCPUs (Intel Xeon), summing to 62 min.", "r²SCAN+U single point with band energies, 3 runs (spin-polarised): from 10 s (24 atoms, 24 k-points, bands at 1 k-point) to 18 min (120 atoms, 6 k-points, bands at 17 k-points, cell with vacuum) on 16 vCPUs, summing to 29 min.", "HSE06 single point with band energies (24 atoms, 24 k-points, bands at 4 k-points, spin-polarised): 2.2 min on 16 vCPUs (Intel Xeon).", "HSE06 single point, with its SCF unconverged, 2 runs (72 atoms, 2 k-points, spin-polarised, cell with vacuum): 11 to 18 min each on 32 vCPUs (Intel Xeon).", "Together these used 424 vCPU-hours.", "These runs were for 6 cuts of its faces together."]}}